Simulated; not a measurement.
{"material": "amorphous In₆₀Ga₃₅Sn₅ oxide", "family": "amorphous oxide semiconductors", "design": {"base": "In", "second": "Ga", "second_percent": 35, "third": "Sn", "third_percent": 5, "fourth": null, "fourth_percent": 0}, "nominal_atomic_percent": {"Ga": 13.86, "In": 23.76, "O": 60.4, "Sn": 1.98}, "method": "One cell of this glass, which learned potentials quenched from the melt and DFT then relaxed. One cell's values scatter about the glass's. Springs kept the hot anions from pairing. So fast a quench leaves more disorder than a real glass has, and the composition may really crystallise or unmix. VASP then calculated the cells in r²SCAN+rVV10 at one k-point, without spin. A cell counts as relaxed if no force is over 0.15 eV/Å. A learned potential proposes how the ions follow a strain or a field, and directions in which it slides are pinned. That can leave one cell's modulus a fifth too high. The moduli are Voigt's averages, an upper bound. Neighbours are counted within 1.32 times the cation's usual distance to its three nearest anions, and their means are over the cations. The mean bond length averages each kind of bond's median. The formation energy is from the elements' crystals and molecules, whose runs had their own cutoff and k-meshes, with no correction. The electrons' responses are plain r²SCAN's. ε∞ is from our DFT code, by perturbation theory on a 3×3×3 mesh, with the cells as VASP had relaxed them. The ions' part of κ is VASP's, with Born charges from a finite field at one k-point. The spectrum is VASP's, of independent electrons on a 3×3×3 mesh, with the empty bands raised by HSE06's shift. Tauc's line is fitted where α is 30,000 to 200,000 per cm, and no gap is given where it ends well below the cells' lowest transitions. The index is at 633 nm, from our DFT code's ε∞, with that spectrum's dispersion.", "check_against_measurements": {"summary": "Against measurements on dense films and bulk glasses of oxides and oxynitrides, this method's mean error, and its root-mean-square error in a change, were: density 1% low and 5% (45 cases); Young's modulus 18% low and 21% (29 cases); index 1% high and 3% (34 cases); dielectric constant κ 3% low and 37% (76 cases); Tauc gap 13% low and 23% (31 cases, and 1 with no value). Over amorphous materials of all sorts, they were 1% high and 2% for 50 bond lengths, and 1% high and 13% for 53 coordination numbers. No formation energy or thermal conductivity was compared. Those cases had ε∞ from VASP's finite field at one k-point, so the index and κ with our DFT code's ε∞ haven't been compared with measurements.", "properties": {"density": {"bar": "met", "least_change_taken_as_resolved": "12%"}, "Young's modulus": {"bar": "missed, with an error in a change of 21% (23% among films), against a bar of 11% and 64% for predicting no change", "least_change_taken_as_resolved": "26%"}, "refractive index": {"bar": "missed, with an error in a change of 4.1% among films, against a bar of 3.5% and 19% for predicting no change", "least_change_taken_as_resolved": "7%"}, "dielectric constant κ": {"bar": "missed, with an error in a change of 37% (45% among films), against a bar of 15% and 90% for predicting no change", "least_change_taken_as_resolved": "57%"}, "mean bond length": {"bar": "missed, with an error in a change of 2.7% among films, against a bar of 2% and 22% for predicting no change", "least_change_taken_as_resolved": "4%"}, "mean coordination number": {"bar": "missed, with an error in a change of 13% (15% among films), against a bar of 10% and 69% for predicting no change", "least_change_taken_as_resolved": "17%"}}}, "atoms_in_the_cell": {"Ga": 14, "In": 24, "O": 61, "Sn": 2}, "density_g_per_cm3": 6.43, "youngs_modulus_gpa": 93.654, "mean_coordination": 5.35, "mean_bond_length_angstrom": 2.081, "formation_energy_ev_per_atom": -1.857, "static_dielectric_constant": 15.686, "refractive_index": 2.112, "bulk_modulus_gpa": 98.976, "shear_modulus_gpa": 34.886, "electronic_dielectric_constant": 4.235, "hse06_gap_between_levels_at_gamma_ev": 2.513, "failures": [], "structure_from_the_learned_potential": {"cubic_cell_side_angstrom": 10.882, "positions_angstrom": {"Ga": [[5.18, 1.837, 4.241], [2.892, 0.831, 6.18], [0.359, 8.208, 2.7], [7.868, 6.754, 5.138], [5.191, 5.01, 4.607], [5.23, 4.337, 9.934], [9.855, 9.122, 5.276], [0.87, 10.3, 0.366], [10.648, 1.006, 5.819], [1.852, 0.489, 3.179], [4.025, 2.789, 1.558], [4.539, 9.595, 7.863], [7.195, 2.739, 1.575], [6.51, 10.502, 2.191]], "In": [[2.185, 8.725, 5.318], [6.361, 5.806, 1.736], [4.138, 3.419, 7.069], [7.281, 10.617, 5.46], [8.708, 8.7, 0.468], [0.537, 5.962, 5.677], [7.648, 9.597, 8.399], [2.431, 6.508, 8.385], [2.041, 3.421, 3.901], [9.407, 6.978, 8.079], [5.881, 6.196, 7.623], [6.045, 0.911, 10.095], [8.654, 4.442, 10.326], [0.227, 3.18, 7.727], [3.213, 6.095, 1.337], [8.141, 3.246, 4.809], [2.645, 1.205, 9.332], [9.497, 1.313, 9.677], [9.728, 0.673, 2.597], [7.192, 2.869, 7.847], [1.072, 2.908, 0.715], [5.417, 8.056, 10.563], [0.24, 6.555, 0.133], [9.734, 4.94, 2.654]], "O": [[6.157, 0.313, 3.867], [6.072, 4.208, 6.557], [3.533, 4.254, 5.173], [10.095, 6.892, 2.044], [3.631, 1.883, 3.14], [6.05, 3.414, 3.815], [10.498, 0.821, 7.706], [3.459, 8.087, 0.441], [7.36, 7.482, 8.298], [3.111, 10.008, 6.794], [5.524, 3.623, 0.908], [0.927, 5.087, 7.542], [2.175, 7.612, 2.718], [0.544, 7.768, 8.475], [7.168, 7.397, 0.746], [10.181, 2.816, 5.769], [2.371, 6.95, 6.253], [4.962, 5.931, 0.057], [2.025, 5.876, 10.41], [9.343, 6.444, 10.047], [9.312, 6.16, 6.231], [5.986, 1.18, 1.317], [9.353, 0.067, 4.818], [8.554, 2.379, 2.897], [0.102, 8.687, 0.738], [10.54, 4.42, 0.748], [0.844, 2.037, 2.666], [4.525, 1.59, 5.923], [2.654, 4.137, 1.931], [3.03, 2.272, 0.131], [9.466, 9.838, 9.636], [5.222, 2.648, 9.0], [5.379, 9.129, 1.943], [3.047, 10.025, 3.928], [8.136, 8.549, 4.75], [1.482, 10.346, 9.507], [4.776, 5.918, 2.984], [4.352, 10.852, 9.215], [4.11, 5.085, 8.401], [10.559, 0.814, 0.62], [2.371, 10.694, 1.41], [7.381, 1.792, 6.016], [6.037, 6.522, 5.482], [8.289, 10.158, 1.935], [0.179, 7.854, 4.592], [0.597, 9.952, 6.118], [2.414, 2.153, 7.472], [4.468, 7.838, 8.499], [1.563, 1.31, 4.989], [0.502, 4.811, 3.974], [9.321, 9.034, 7.127], [9.17, 3.329, 8.579], [6.88, 4.763, 9.156], [0.687, 2.354, 9.615], [8.025, 2.365, 10.834], [7.935, 4.559, 1.457], [6.137, 9.797, 6.958], [7.604, 0.884, 8.657], [0.343, 10.101, 3.08], [6.703, 9.699, 10.288], [8.16, 5.246, 4.044]], "Sn": [[0.119, 9.728, 8.15], [3.437, 9.13, 2.123]]}}, "structure_relaxed_by_dft": {"cubic_cell_side_angstrom": 10.849, "positions_angstrom": {"Ga": [[5.166, 1.802, 4.236], [2.873, 0.819, 6.155], [0.363, 8.158, 2.699], [7.832, 6.765, 5.104], [5.182, 4.987, 4.608], [5.207, 4.334, 9.915], [9.84, 9.125, 5.224], [0.888, 10.251, 0.357], [10.609, 1.038, 5.788], [1.865, 0.487, 3.168], [4.036, 2.724, 1.559], [4.523, 9.564, 7.844], [7.145, 2.762, 1.609], [6.491, 10.445, 2.173]], "In": [[2.176, 8.68, 5.306], [6.379, 5.861, 1.789], [4.114, 3.408, 7.056], [7.271, 10.574, 5.448], [8.73, 8.676, 0.482], [0.521, 5.926, 5.664], [7.623, 9.574, 8.399], [2.419, 6.491, 8.361], [2.026, 3.413, 3.89], [9.385, 6.964, 8.046], [5.865, 6.195, 7.605], [6.03, 0.936, 10.084], [8.612, 4.436, 10.278], [0.227, 3.168, 7.715], [3.225, 6.062, 1.332], [8.101, 3.272, 4.818], [2.644, 1.197, 9.289], [9.46, 1.306, 9.664], [9.716, 0.71, 2.59], [7.156, 2.843, 7.813], [1.093, 2.911, 0.706], [5.417, 8.037, 10.524], [0.249, 6.493, 0.157], [9.678, 4.873, 2.638]], "O": [[6.142, 0.283, 3.86], [6.047, 4.193, 6.476], [3.515, 4.228, 5.161], [10.047, 6.845, 2.058], [3.594, 1.845, 3.153], [6.03, 3.376, 3.748], [10.462, 0.836, 7.675], [3.45, 8.076, 0.424], [7.34, 7.468, 8.318], [3.074, 9.968, 6.798], [5.494, 3.619, 0.892], [0.883, 5.09, 7.549], [2.179, 7.563, 2.716], [0.554, 7.754, 8.416], [7.186, 7.401, 0.745], [10.135, 2.856, 5.754], [2.371, 6.905, 6.236], [4.983, 5.935, 0.079], [2.037, 5.833, 10.378], [9.338, 6.42, 10.006], [9.253, 6.129, 6.201], [5.905, 1.181, 1.35], [9.322, 0.106, 4.773], [8.565, 2.444, 2.896], [0.127, 8.628, 0.733], [10.505, 4.396, 0.732], [0.822, 2.03, 2.647], [4.518, 1.574, 5.928], [2.663, 4.107, 1.931], [3.037, 2.257, 0.116], [9.453, 9.798, 9.601], [5.198, 2.638, 8.954], [5.387, 9.027, 2.002], [3.058, 9.983, 3.935], [8.108, 8.552, 4.69], [1.493, 10.304, 9.459], [4.759, 5.918, 2.996], [4.352, 10.824, 9.196], [4.095, 5.072, 8.381], [10.528, 0.789, 0.612], [2.393, 10.653, 1.404], [7.351, 1.784, 5.988], [6.008, 6.538, 5.479], [8.284, 10.159, 1.918], [0.181, 7.812, 4.594], [0.602, 9.945, 6.078], [2.386, 2.159, 7.438], [4.457, 7.802, 8.476], [1.548, 1.331, 4.967], [0.484, 4.795, 3.95], [9.279, 9.023, 7.079], [9.133, 3.314, 8.555], [6.85, 4.747, 9.093], [0.689, 2.342, 9.591], [7.953, 2.332, 10.817], [7.896, 4.568, 1.419], [6.123, 9.764, 6.94], [7.584, 0.876, 8.623], [0.344, 10.057, 3.077], [6.678, 9.703, 10.299], [8.073, 5.259, 3.993]], "Sn": [[0.126, 9.709, 8.102], [3.441, 9.079, 2.13]]}}, "run_times": ["r²SCAN response to a field in our DFT code, 4 runs (101 atoms): 31 to 35 s each on one H100."]}